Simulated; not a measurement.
{"reaction": "Si(iPr)Cl3 → SiHCl3 + propene", "what": "β-Hydride elimination from iPr in trichloro(isopropyl)silane, in the gas", "ligands": {"iPr": "isopropyl"}, "about": "Each species is calculated as one uncharged molecule in vacuum, in its lowest form found, whatever its form in a real solid, liquid or vapour. Molecules are chosen to fill series, and some have never been made.", "series": ["β-Hydride elimination from iPr in M(iPr)Cl3, in the gas", "β-Hydride elimination from X in SiCl3X, in the gas", "β-Hydride elimination from iPr in Si(iPr)Z3, in the gas"], "method": {"program": "The DFT code, in Gaussian basis sets, with all electrons and scalar relativity (X2C).", "structures": "Shapes, conformers and spins were searched with the learned potential OrbMol-v2. The lowest few of each spin were then relaxed in PBE0-D3(BJ), which also gave the harmonic vibrations. That used x2c-TZVPPall on C and H, and the energies' basis on other atoms.", "energies": "Single points on those structures, each with a search for lower electronic states, in x2c-TZVPPall (quadruple zeta from K on) with added diffuse functions, and with no counterpoise correction. Open shells are unrestricted, and so is a singlet where that lowers it. Each species has the spin that is lowest in ωB97M-V, which is the main method. ωB97M(2) is a double hybrid.", "CCSD(T)": "On restricted Hartree–Fock orbitals, in x2c-TZVPPall, plus MP2's change on going to x2c-QZVPPall with added diffuse functions. Hf to Hg instead have cc-pwCVTZ-PP and cc-pwCVQZ-PP, with core potentials. The valence is correlated, with any shells just under it, and the rest is frozen. It isn't extrapolated to a complete basis.", "thermal_terms": "An ideal gas at 1 bar, of rigid rotors with PBE0-D3(BJ)'s unscaled harmonic vibrations. The entropy of modes under about 100 cm⁻¹ is damped by Grimme's formula. Only one conformer counts, so entropies and free energies of floppy molecules are rough. All the methods share these terms, and the spin–orbit shift.", "charges_and_bond_orders": "Intrinsic charges and spin populations come from the DFT code's own form of intrinsic atomic orbitals, and bond orders are Wiberg–Mayer indices in similar orbitals.", "spin_orbit_coupling": "Only degenerate radicals' first-order lowering is counted, from their PBE0 orbitals, or for a free atom from the DFT code's built-in PBE atom."}, "check_against_measurements": "This kind of step is unchecked, as the check had no such case. On 16 measured enthalpies of reductive elimination (of H2, CH4, SiH4 or a halogen, mostly from groups 13 and 14), ωB97M-V is off by a mean of 11 kJ/mol (3.7%), and passes the marks that were set beforehand.", "check_of_the_search": "Of 139 random reactions that were searched again, with 2.5 times the effort and other random starts, 0 of 263 species and 2 of 32 saddles came out over 4 kJ/mol lower. The largest fall in a barrier was 41 kJ/mol (13%). The reaction enthalpies moved by a mean of 0.1 kJ/mol (0.04%). That leaves out 1 whose repeat hadn't ended.", "products_less_reactants": {"enthalpy_at_298_K_kJ_per_mol": {"ωB97M-V": 137.9, "PBE0-D3(BJ)": 147.9, "r²SCAN-D4": 138.2, "ωB97M(2)": 138.5, "CCSD(T)": 132.2}, "agreement": "The 5 values agree on its sign. They span 16 kJ/mol, or 11% of ωB97M-V's.", "its_parts_kJ_per_mol": {"ωB97M-V electronic energy": 152.7, "spin–orbit shift": 0.0, "PBE0-D3(BJ) zero-point energy": -15.6, "heating to 298 K": 0.8}, "PBE0-D3(BJ)_entropy_at_298_K_J_per_mol_K": 169, "ωB97M-V_Gibbs_energy_at_1_bar_kJ_per_mol": {"298 K": 88, "500 K": 52, "700 K": 18}, "D3(BJ)_dispersion's_part_of_PBE0's_value_kJ_per_mol": 17.3}, "barrier": {"path": "One step, in the reactant's spin, in which a hydrogen moves from the ligand's β carbon to the centre, through a four-membered ring. No other mechanism was searched, and one may be faster.", "search": "It's the lowest found in 16 tries with the learned potential OrbMol-v2, refined in PBE0-D3(BJ). Only the potential's own saddle, which lies close by, was followed downhill to both sides.", "check_against_measurements": "This reaction counts as unchecked, as the check had too few cases like it. A check on 9 measured activation energies (of β-hydride elimination from alkyls of B, Al and Ga, and of the decay of SiH4, Si2H6 and GeH4) missed its marks, as only 5 gave a saddle in PBE0. With ωB97M-V added for such saddles, 9 of the same cases give one, and ωB97M-V is off by a mean of 10 kJ/mol (6.3%), and most on Si2H6, whose saddle lies under its products. Its changes between like molecules are 83% off, and too few are clear for a verdict.", "from_the_separate_reactants_to_the_saddle_without_tunnelling": {"enthalpy_at_298_K_kJ_per_mol": {"ωB97M-V": 342.3, "PBE0-D3(BJ)": 331.8, "r²SCAN-D4": 324.5, "ωB97M(2)": 350.2, "CCSD(T)": 348.7}, "agreement": "The 5 values agree on its sign. They span 26 kJ/mol, or 7% of ωB97M-V's.", "its_parts_kJ_per_mol": {"ωB97M-V electronic energy": 354.0, "spin–orbit shift": 0.0, "PBE0-D3(BJ) zero-point energy": -10.4, "heating to 298 K": -1.3}, "PBE0-D3(BJ)_entropy_at_298_K_J_per_mol_K": -3, "ωB97M-V_Gibbs_energy_at_1_bar_kJ_per_mol": {"298 K": 343, "500 K": 344, "700 K": 346}, "D3(BJ)_dispersion's_part_of_PBE0's_value_kJ_per_mol": -1.6}, "saddle_in_PBE0-D3(BJ)": {"imaginary_wavenumber_cm⁻¹": 488, "breaking": [{"bond": "C–H", "length_Å": 1.842, "order": 0.14}, {"bond": "Si–C", "length_Å": 2.123, "order": 0.41}], "forming": [{"bond": "Si–H", "length_Å": 1.543, "order": 0.58}], "moving_hydrogen's_intrinsic_charge_e": -0.14, "centre's_intrinsic_charge_e": 1.04, "atoms_Å": "Si 0.000 0.000 0.000; C -0.741 -1.654 1.291; C -1.604 -1.368 0.248; C -1.762 -2.265 -0.944; H 0.787 -0.632 1.166; H -0.862 -1.193 2.264; H -0.065 -2.500 1.235; H -2.409 -0.669 0.456; H -0.875 -2.878 -1.105; H -1.946 -1.688 -1.850; H -2.615 -2.930 -0.787; Cl 1.454 -0.855 -1.232; Cl -1.026 0.931 -1.619; Cl -0.228 1.660 1.253"}}, "rates": {"method": "Transition-state theory for this one path, with no tunnelling or recrossing. It's capped where the step or its reverse would outrun the collisions of hard spheres 5 Å across. It's the forward rate alone, in the high-pressure limit, so a small molecule at a reactor's pressure can be far slower, and a surface far faster. The rates aren't checked against measurements, and an error of 10 kJ/mol changes one 8-fold at 300 °C. The methods share their entropies, whose error can be tenfold too, and isn't in the spread.", "200 °C": {"log10_of_the_rate_per_s": {"ωB97M-V": -25.0, "PBE0-D3(BJ)": -23.8, "r²SCAN-D4": -23.0, "ωB97M(2)": -25.9, "CCSD(T)": -25.7}, "spread_across_methods_in_powers_of_ten": 2.8, "in_ωB97M-V": {"set_by": "the saddle", "ΔH_kJ_per_mol": 342, "log10_of_the_prefactor_of_exp(−ΔH/RT)_per_s": 12.7}}, "300 °C": {"log10_of_the_rate_per_s": {"ωB97M-V": -18.4, "PBE0-D3(BJ)": -17.4, "r²SCAN-D4": -16.7, "ωB97M(2)": -19.1, "CCSD(T)": -18.9}, "spread_across_methods_in_powers_of_ten": 2.3, "in_ωB97M-V": {"set_by": "the saddle", "ΔH_kJ_per_mol": 341, "log10_of_the_prefactor_of_exp(−ΔH/RT)_per_s": 12.7}}, "400 °C": {"log10_of_the_rate_per_s": {"ωB97M-V": -13.7, "PBE0-D3(BJ)": -12.9, "r²SCAN-D4": -12.3, "ωB97M(2)": -14.3, "CCSD(T)": -14.2}, "spread_across_methods_in_powers_of_ten": 2.0, "in_ωB97M-V": {"set_by": "the saddle", "ΔH_kJ_per_mol": 341, "log10_of_the_prefactor_of_exp(−ΔH/RT)_per_s": 12.8}}}, "species": [{"species": "Si(iPr)Cl3", "name": "trichloro(isopropyl)silane", "formula": "C3H7Cl3Si", "spin": "singlet", "starts_relaxed": {"by the learned potential": 16, "by DFT, until clearly higher": 1}, "in_PBE0-D3(BJ)": {"bonds_to_the_centre": [{"ligand": "iPr", "count": 1, "distances_Å": {"Si–C": 1.86}, "bond_order": 0.84, "relaxed_force_constant_N_per_m": 285, "ligand's_intrinsic_charge_e": -0.22}, {"ligand": "Cl", "count": 3, "distances_Å": {"Si–Cl": 2.043}, "bond_order": 0.89, "relaxed_force_constant_N_per_m": 281, "ligand's_intrinsic_charge_e": -0.31}], "angles_degrees": {"C–Si–Cl": [111], "Cl–Si–Cl": [108]}, "centre's_charge_e": {"intrinsic": 1.14, "Bader": 2.88}, "dipole_moment_D": 2.24, "highest_filled_level_eV": -8.67, "orbital_gap_eV": 8.32, "zero_point_energy_kJ_per_mol": 261.9, "entropy_at_298_K_J_per_mol_K": 410, "strongest_harmonic_infrared_bands_[cm⁻¹,km/mol]": [[598, 343], [686, 69], [3045, 46], [3115, 31], [3132, 27]], "atoms_Å": "Si 0.000 0.000 0.000; C -0.274 -2.100 1.833; C -0.963 -1.461 0.631; C -1.222 -2.474 -0.480; H 0.698 -2.512 1.553; H -0.117 -1.389 2.645; H -0.882 -2.922 2.218; H -1.921 -1.033 0.954; H -0.285 -2.901 -0.846; H -1.745 -2.032 -1.329; H -1.832 -3.297 -0.100; Cl 1.843 -0.580 -0.664; Cl -0.975 0.902 -1.551; Cl 0.264 1.392 1.471"}}, {"species": "SiHCl3", "name": "trichlorosilane (TCS)", "formula": "HCl3Si", "spin": "singlet", "starts_relaxed": {"by the learned potential": 16, "by DFT, until clearly higher": 3}, "in_PBE0-D3(BJ)": {"bonds_to_the_centre": [{"ligand": "H", "count": 1, "distances_Å": {"Si–H": 1.468}, "bond_order": 0.87, "relaxed_force_constant_N_per_m": 304, "ligand's_intrinsic_charge_e": -0.12}, {"ligand": "Cl", "count": 3, "distances_Å": {"Si–Cl": 2.03}, "bond_order": 0.91, "relaxed_force_constant_N_per_m": 300, "ligand's_intrinsic_charge_e": -0.3}], "angles_degrees": {"Cl–Si–Cl": [109, 110], "Cl–Si–H": [109]}, "centre's_charge_e": {"intrinsic": 1.02, "Bader": 2.89}, "dipole_moment_D": 0.8, "highest_filled_level_eV": -9.41, "orbital_gap_eV": 8.99, "zero_point_energy_kJ_per_mol": 37.0, "entropy_at_298_K_J_per_mol_K": 315, "strongest_harmonic_infrared_bands_[cm⁻¹,km/mol]": [[248, 6], [493, 23], [600, 275], [796, 242], [2303, 48]], "atoms_Å": "Si 0.000 0.000 0.000; H 1.067 -0.808 -0.602; Cl 0.618 1.927 0.159; Cl -0.438 -0.725 1.845; Cl -1.654 -0.085 -1.173"}}, {"species": "propene", "name": "propene", "formula": "C3H6", "smiles": "C=CC", "spin": "singlet"}], "run_times": ["search over shapes, conformers and spins, with the learned potential OrbMol-v2, 3 runs (5 to 14 atoms): 18 to 46 s each on 4 vCPUs (AMD EPYC).", "PBE0-D3(BJ) relaxations and vibrations, in the DFT code (14 atoms): 120 s on 8 vCPUs (AMD EPYC).", "single points in four functionals, with PBE0's charges and bond orders, in the DFT code, 2 runs (14 atoms): 70 to 95 s each on 8 vCPUs (AMD EPYC).", "PBE0-D3(BJ) relaxations and vibrations, in the DFT code, 2 runs (5 to 9 atoms): 12 to 60 s each on 4 vCPUs (AMD EPYC).", "single points in four functionals, with PBE0's charges and bond orders, in the DFT code, 2 runs (5 to 9 atoms): 18 to 27 s each on 4 vCPUs (AMD EPYC).", "CCSD(T) in a triple-zeta basis, and MP2 in a quadruple-zeta one, in the DFT code, 2 runs (14 atoms): 121 to 127 s each on 16 vCPUs (AMD EPYC).", "CCSD(T) in a triple-zeta basis, and MP2 in a quadruple-zeta one, in the DFT code, 2 runs (5 to 9 atoms): 7 to 10 s each on 8 vCPUs (AMD EPYC).", "search for the saddle point, with the learned potential OrbMol-v2 (14 atoms): 122 s on 4 vCPUs (AMD EPYC).", "PBE0-D3(BJ) saddle search and vibrations, in the DFT code (14 atoms): 87 s on 8 vCPUs (AMD EPYC)."]}